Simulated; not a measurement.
{"formula": "C29H28O4", "space_group": "I-4", "property": "relaxed structure and formation energy", "method": {"name": "r²SCAN+rVV10", "program": "dft", "known_error": "On molecular and organic crystals with hydrogen in our tests, none with a Hubbard U, it put 14 formation energies 0.1 eV per atom below their measured enthalpies, and made volumes 5% too small, on average. Its competing phases and elements may have used any of our builds. Put on one zero, their energies agreed within 0.13 meV per atom in nine of ten, but about one magnetic run in fifty ended in another state."}, "notes": ["The hull is built from a list of measured and predicted phases of these elements, in the same method. Most of those were relaxed by a learned potential and then loosely by DFT, which in a few left the potential's cell as it was.", "The formation energy leaves out zero-point energy, which matters with so much hydrogen.", "The cohesive energy is relative to free atoms, and not to free molecules.", "An organic compound can lie far above the hull and still keep, since its bonds change only over high barriers.", "The groups are judged by their atoms' distances, and leave out bonds to metals.", "A label such as C1 counts that element's sites, in the structure's order.", "The formation energy is relative to graphite, H₂ molecules and O₂ molecules.", "Our list of phases has no other structure of this formula, so none was compared.", "In a crystal of molecules, the gap in r²SCAN+rVV10 was typically 35 to 45% narrower than by G₀W₀ in our tests."], "values": {"formation_energy_eV_per_atom": -0.118, "energy_above_hull_meV_per_atom": 198, "cohesive_energy_eV_per_atom": 5.04, "band_gap_eV": 3.98, "gap_is_direct": true, "least_direct_gap_eV": 3.98, "density_g_per_cm3": 1.21, "volume_Å3_per_atom": 9.9, "magnetic_order": "none", "covalent_groups_of_non_metals_per_formula_unit": {"C29H28O4": 1}, "dimensions_of_bonding": 0, "is_polar": false, "nearest_neighbours_Å": {"C–H": 1.08, "C–O": 1.36, "C–C": 1.39}, "neighbours": {"C1": "4 C at 1.53 Å", "C2, C3, C6, C7 and C8": "1 H at 1.08 Å and 2 C at 1.39 to 1.40 Å (C–C–C 119 to 121°)", "C4": "2 H at 1.10 Å (109° apart), 1 O at 1.42 Å and 1 C at 1.53 Å (O–C–C 108°)", "C5": "1 O at 1.36 Å and 2 C at 1.39 and 1.40 Å", "H1, H2, H3, H4, H5, H6 and H7": "1 C at 1.08 to 1.10 Å", "O": "2 C at 1.36 and 1.42 Å (117° apart)"}, "lowest_mixture_of_other_formulas": [{"formula": "CH4", "space_group": "I-43m", "share_of_atoms": 0.41, "formation_energy_eV_per_atom": -0.258, "structure_is_from": "the Materials Project"}, {"formula": "C", "share_of_atoms": 0.393}, {"formula": "H2O", "space_group": "R-3", "share_of_atoms": 0.197, "formation_energy_eV_per_atom": -1.067, "structure_is_from": "the Materials Project"}], "energy_above_that_mixture_meV_per_atom": 198}, "structure": {"cell": {"a": 11.84, "c": 8.614}, "sites": [["C", "2a", 0, 0, 0], ["C", "8g", 0.0116, 0.3611, 0.4354], ["C", "8g", 0.014, 0.2824, 0.3154], ["C", "8g", 0.0199, 0.1046, 0.1], ["C", "8g", 0.0697, 0.8004, 0.3095], ["C", "8g", 0.0727, 0.6414, 0.5477], ["C", "8g", 0.1554, 0.8028, 0.4206], ["C", "8g", 0.1567, 0.7237, 0.5393], ["H", "8g", 0.0298, 0.179, 0.0257], ["H", "8g", 0.077, 0.425, 0.4393], ["H", "8g", 0.0808, 0.2865, 0.2296], ["H", "8g", 0.074, 0.5796, 0.6407], ["H", "8g", 0.0967, 0.094, 0.1695], ["H", "8g", 0.1312, 0.2185, 0.5864], ["H", "8g", 0.2233, 0.7266, 0.6257], ["O", "8g", 0.0751, 0.8825, 0.1997]], "relaxed_in": "r²SCAN+rVV10", "before_relaxation": {"source": "a measured one from the Crystallography Open Database", "space_group": "I-4", "cell": {"a": 12.224, "c": 8.465}, "sites": [["C", "2a", 0, 0, 0], ["C", "8g", 0.0033, 0.3568, 0.4333], ["C", "8g", 0.0081, 0.2789, 0.3152], ["C", "8g", 0.0189, 0.1014, 0.1018], ["C", "8g", 0.07, 0.8032, 0.311], ["C", "8g", 0.0778, 0.6451, 0.5455], ["C", "8g", 0.1532, 0.8047, 0.4222], ["C", "8g", 0.1569, 0.7268, 0.5386], ["H", "8g", 0.0285, 0.1659, 0.0345], ["H", "8g", 0.0565, 0.4122, 0.4368], ["H", "8g", 0.0638, 0.2816, 0.2387], ["H", "8g", 0.0798, 0.592, 0.6258], ["H", "8g", 0.085, 0.0921, 0.1659], ["H", "8g", 0.1407, 0.2073, 0.5822], ["H", "8g", 0.2132, 0.7286, 0.6142], ["O", "8g", 0.0735, 0.8845, 0.2012]]}}, "measured": ["Measured at 220 K: a = 12.224 Å and c = 8.465 Å (Acta Crystallographica E, 2003; COD 2201973). The relaxed volume is 4.5% smaller. In the measured cell, the relaxed fractional coordinates put every atom but H within 0.12 Å of its measured place, and every H within 0.30 Å. A measured place of H is often rough, above all where it was found with X-rays, which hardly see H and put it too near the atom that it is bonded to."], "notes_on_the_results": {"notes": ["DFT reaches this structure both by itself and after a learned potential has taken the relaxation's first steps. No distortion of lower symmetry was looked for, except any that an order of spins or orbitals brings, so the crystal may be unstable against one.", "The strongest bonds, judged by their lengths, form separate C₂₉H₂₈O₄ groups, and the shortest contact between those is H–H at 2.52 Å. Between atoms other than H it is C–C at 3.30 Å.", "No moments survive from a start with parallel spins.", "The band gap is direct, at a point near k = (0.04, 0, 0.53). The valence bands are as high at the zone-boundary point k = (0.5, 0, 0.5), to within 0.01 eV. Here k is in the reciprocal axes of the conventional cell."]}, "run_times": {"relaxation_and_ground_state": ["The learned potential PET-MAD, first guess at the structure, which DFT may not use (61 atoms): 29 s on 4 vCPUs (AMD EPYC).", "r²SCAN+rVV10 single point, 2 runs (61 atoms, 3×3×3 k-mesh, spin-polarised): 17 s each on 16 vCPUs (Intel Xeon).", "r²SCAN+rVV10 relaxation, 4 runs (61 atoms): from 17 s (3×3×3 k-mesh, 7 steps) to 38 s (3×3×3 k-mesh, 13 steps) on 16 vCPUs (Intel Xeon), summing to 1.8 min.", "r²SCAN+rVV10 single point with band energies, 3 runs (61 atoms, 3×3×3 k-mesh): from 22 s (bands at 27 k-points) to 38 s (bands at 25 k-points) on 16 vCPUs (Intel Xeon), summing to 94 s.", "Together these used 65 vCPU-minutes."]}}